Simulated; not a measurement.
{"formula": "Cr2(PO4)3", "space_group": "R-3", "property": "electric field gradients and quadrupole couplings", "method": {"name": "r²SCAN+U (U = 1 eV on Cr)", "program": "dft", "known_error": "In our tests on 74 crystals, none a known magnet or with a U, 83 quadrupole couplings lay typically 10% from the measured ones, but small ones can be far off, and in four salts with nearly degenerate d orbitals Fe's Mössbauer splittings were mostly 1.6 to 3 times too large."}, "notes": ["The gradients are for atoms at rest. Vzz is the tensor's principal value of largest size. A coupling is the size of eQVzz/h, for the isotope's tabulated quadrupole moment Q (Stone, IAEA, INDC(NDS)-0833, 2021). A site's number counts its element's sites in the structure's order.", "The gradients are those of the magnetic state, whose order, uneven filling of the orbitals or slight distortion can give a site a gradient or an asymmetry that the structure's symmetry forbids. Where it makes a site's atoms differ, the largest is given. An NQR line leaves out the hyperfine field of that order, which would split it.", "The remaining notes are on the crystal's structure and ground state.", "r²SCAN+U can choose the wrong magnetic order, or give one to a crystal that really has none."], "caution": "Some of these results are doubtful; see the notes after them.", "values": {"sites": {"Cr1": {"Vzz_1e21_V_per_m2": -4.42, "asymmetry": 0.0, "isotope": "53Cr", "quadrupole_coupling_size_MHz": 16.0, "highest_NQR_line_MHz": 8.01}, "Cr2": {"Vzz_1e21_V_per_m2": 5.75, "asymmetry": 0.0, "isotope": "53Cr", "quadrupole_coupling_size_MHz": 20.9, "highest_NQR_line_MHz": 10.4}, "P": {"Vzz_1e21_V_per_m2": 1.05, "asymmetry": 0.08}, "O1": {"Vzz_1e21_V_per_m2": 9.36, "asymmetry": 0.23, "Vzz_axis": "at 14° to its shortest bond (to P)", "isotope": "17O", "quadrupole_coupling_size_MHz": 5.8, "highest_NQR_line_MHz": 1.72}, "O2": {"Vzz_1e21_V_per_m2": 9.74, "asymmetry": 0.26, "Vzz_axis": "towards a neighbouring P", "isotope": "17O", "quadrupole_coupling_size_MHz": 6.03, "highest_NQR_line_MHz": 1.78}, "O3": {"Vzz_1e21_V_per_m2": 9.55, "asymmetry": 0.28, "Vzz_axis": "at 13° to its shortest bond (to P)", "isotope": "17O", "quadrupole_coupling_size_MHz": 5.91, "highest_NQR_line_MHz": 1.75}, "O4": {"Vzz_1e21_V_per_m2": 9.62, "asymmetry": 0.25, "Vzz_axis": "at 12° to its shortest bond (to P)", "isotope": "17O", "quadrupole_coupling_size_MHz": 5.96, "highest_NQR_line_MHz": 1.77}}}, "structure": {"cell": {"a": 8.203, "c": 21.505}, "sites": [["Cr", "6c", 0, 0, 0.1399], ["Cr", "6c", 0, 0, 0.3553], ["P", "18f", 0.0028, 0.2832, 0.7493], ["O", "18f", 0.015, 0.1887, 0.0888], ["O", "18f", 0.0059, 0.8147, 0.1893], ["O", "18f", 0.0763, 0.2113, 0.6969], ["O", "18f", 0.0794, 0.2193, 0.4032]], "relaxed_in": "r²SCAN+U (U = 1 eV on Cr)", "starting_structure": "a calculated one from the Materials Project"}, "ground_state": {"method": "r²SCAN+U", "program": "dft", "energy_above_hull_meV_per_atom": 77, "magnetic_order": "ferromagnetic"}, "notes_on_the_results": {"notes": ["By Löwdin's projections, O2's p orbital along the axis of Vzz holds 1.53 electrons, and the two across it 1.74 each on average; O3's p orbital along the axis of Vzz holds 1.53 electrons, and the two across it 1.74 each on average; O4's p orbital along the axis of Vzz holds 1.53 electrons, and the two across it 1.73 each on average. These counts move charge from anions to cations, so they compare only between sites with like neighbours, and to about 0.03 electron. They can explain a change of tens of percent in a gradient, but no smaller one.", "At Cr1, Cr2 and P, a coarser mesh of k-points may change the gradient by up to a quarter, or by 0.04 × 10²¹ V/m² where it is small.", "The remaining notes are on the crystal's structure and ground state.", "The Cr ions lie on a symmetry axis and, by a rough count from the net moment, may have their d level partly filled. Uniform strains that split it led to no clearly lower state, but no run started from a Jahn–Teller distortion that alternates from ion to ion. So r²SCAN+U could have missed a gap that needs such a distortion, or an order of the orbitals or charges.", "The electrons with a U may settle in several states, and this is the lowest that a search found in this cell.", "The crystal comes out as a metal with its U, which suits insulators: a U favours moments, and an order of charges or orbitals that would open a gap can be missed."]}, "run_times": {"this_property": ["r²SCAN+U single point with electric field gradients, 2 runs (34 atoms, spin-polarised): 47 s (5×5×5 k-mesh) and 2.0 min (320 k-points) on 16 vCPUs (Intel Xeon).", "r²SCAN+U single point (34 atoms, 6×6×6 k-mesh, spin-polarised): 99 s on 16 vCPUs (AMD EPYC).", "Together these used 72 vCPU-minutes."]}}